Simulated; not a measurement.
{"formula": "La5Au2Si2", "space_group": "Cmce", "property": "Mössbauer parameters", "of": {"nucleus": "197Au"}, "method": {"name": "r²SCAN", "program": "dft", "known_error": "Those of linear gold(I) were 11 to 38% too small, and those of square-planar gold(III) up to 1.9 mm/s off, most of all where the measured one is near zero."}, "notes": ["Spin–orbit coupling is left out, which can move the gradients at and beside Au. In our tests it moved some heavy elements' by next to nothing, and Bi's in Bi₂Se₃ by over half.", "The line was fitted to shifts from −1.47 to +2.45 mm/s, so one outside that range may be further off."], "structure": {"cell": {"a": 15.905, "b": 8.036, "c": 8.001}, "sites": [["La", "4a", 0, 0, 0], ["La", "16g", 0.1359, 0.1774, 0.3298], ["Au", "8d", 0.2046, 0, 0], ["Si", "8f", 0, 0.1129, 0.6129]], "relaxed_in": "r²SCAN", "starting_structure": "a calculated one from the Alexandria database"}, "values": {"sites": {"Au": {"isomer_shift_mm_per_s": null, "quadrupole_splitting_mm_per_s": 0.61, "Vzz_1e21_V_per_m2": 5.6, "asymmetry": 0.35, "Vzz_axis": "at 87° to its shortest bond (to La)"}}}, "ground_state": {"method": "r²SCAN", "program": "dft", "energy_above_hull_meV_per_atom": 36, "magnetic_order": "none"}, "notes_on_the_results": {"notes": ["The parameters are for atoms at rest. Velocities are for the γ ray of 77.3 keV. The splitting has the sign of eQVzz, for the ground level's tabulated quadrupole moment Q of +547 mb (Stone, IAEA, INDC(NDS)-0833, 2021).", "At Au the isomer shift comes out as +7.76 mm/s.", "By Löwdin's projections in the DFT code, Au's d orbitals hold 9.57 electrons, and dxy + dx²−y² − (dxz + dyz)/2 − dz² is 0.00, with z along the axis of Vzz. These counts move charge from anions to cations, so they compare only between sites with like neighbours, and to about 0.03 electron. A positive imbalance makes Vzz more positive, but uneven p orbitals, which aren't counted, often outweigh it.", "The isomer shift is against a source in Pt, from the density at the nucleus by a straight line that is fitted to the measured shifts of 12 sites. It misses those by nearly a fifth of their range, so the shift isn't given as a value."]}, "run_times": {"this_property": ["r²SCAN single point with electric field gradients (18 atoms, 360 k-points): 2.0 min on 4 vCPUs (Intel Xeon).", "r²SCAN single point with electric field gradients on a coarser k-mesh as a check (18 atoms, 200 k-points): 56 s on 4 vCPUs (Intel Xeon).", "r²SCAN single point (18 atoms, 200 k-points): 27 s on 16 vCPUs (AMD EPYC).", "Together these used 19 vCPU-minutes."]}}